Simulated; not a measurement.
{"formula": "Sn2S3", "space_group": "Pnma", "property": "barrier to an ion's migration", "of": {"ion": "S", "charge": -2, "mechanism": "vacancy", "path": "the easiest that leads in all three directions"}, "method": {"name": "r²SCAN+rVV10 in a supercell, on paths from nudged elastic bands in the learned potential PET-MAD", "program": "The DFT code, with UPET 0.3.1 and ASE 3.30 for the paths", "known_error": "For doubly charged ions in crystals without moments we have compared only four barriers with measurements, which plain r²SCAN missed by 0.1 to 0.3 eV, three of them too low."}, "notes": ["The barrier is the least energy, above the lowest form of one isolated vacancy, at which the hops that were found join into one network in three directions. The energy to make the vacancy, its binding to other defects, and zero-point motion are left out.", "The supercell has 80 atoms and repeats every 11.7 Å, with the crystal's lattice held. The vacancy is made by removing S²⁻, against a uniform background charge, so no polaron goes with it.", "The potential's own figures come from structures that the learned potential PET-MAD relaxed and DFT didn't. The potential was trained on r²SCAN, and has no notion of charge.", "Within one search, any second potential only recalculates the energies, with no atom moved, and its figures aren't given here.", "An element's sites are numbered in the order in which the structure lists them.", "The search follows a limited number of forms and hops, and can miss a lower path.", "Fixed settings of the search for hops, unless a run says otherwise: BFGS relaxes the defect's forms to 0.015 eV/Å or for 150 steps, whichever comes first. Each hop is first relaxed halfway along, in up to 5 of the roomiest ways past the atoms in between. Only hops that may bear on a barrier, and a few more, get a band, by one of those ways. Another way gets one only if its middle lies below that band's top, so a lower way can be missed. A band starts with 5 to 9 images between its ends, and has springs of 1 eV/Å² and the improved tangent. FIRE moves it to 0.3 eV/Å or for 25 steps, and then, with its top image climbing and looser limits for the others, to 0.04 eV/Å or for 80 steps. A band that passes a resting place is split there. A top image that hasn't settled is then moved on its own, by BFGS. A hop is given up if its ends relax to other places, if over 0.12 eV/Å is left on its top image, or if an atom jumps over 2.2 Å between images. In a larger cell BFGS relaxes each form and saddle to 0.01 eV/Å or for 110 steps, with a saddle kept from moving along its unstable mode, or along its band if none is found. It counts as lost there if its fastest atom's distance to one of its 4 nearest neighbours changes by over 0.3 Å. Any band still running 120 minutes into the search is stopped, and so is any relaxation at 180 minutes.", "Fixed settings of the denser bands in PET-MAD: up to 12 hops that still have no saddle, and may decide the easiest path or the barrier that was asked for, get such bands from two starts, and keep the lower. Those have 7 to 35 images between their ends, whatever number the run has set, and springs of 5 eV/Å². FIRE moves them whole for up to 250 steps, and only then do their top images climb, by BFGS. They are given up 220 minutes into the search, and in this potential the search's other two limits on time are 180 minutes longer than usual.", "Fixed settings of DFT's correction of a hop: it takes up to 10 quasi-Newton steps, which start from the potential's force constants and move no atom over 0.2 Å. They end once the next is predicted to change the energy by under 0.02 eV, or 0.06 after the last that is allowed, and that change is added. A saddle whose first forces reach 0.15 eV/Å (rms) is also tested by a step off it, if any step is left.", "The values leave out spin–orbit coupling."], "caution": "Some of these results are doubtful; see the notes after them.", "values": {"barrier_in_all_three_directions_eV": 1.57, "hops_calculated_in_DFT": [{"between": "S3 and S1", "length_Å": 3.62, "saddle_above_the_lowest_form_eV": 1.57}, {"between": "S3 and S2", "length_Å": 4.14, "direction": "along ⟨102⟩", "saddle_above_the_lowest_form_eV": 1.85}], "energy_above_the_lowest_form_eV": {"S3": 0.0, "S2": 0.01, "S1": 0.21}, "neighbours_of_the_moving_ion": {"at_the_limiting_saddle": "3 Sn at 2.57 to 2.83 Å and 2 S at 3.12 to 3.59 Å", "nearest_other_atom_there": "S at 3.66 Å", "nearest_Sn_there_had_they_not_moved": "2.36 to 3.28 Å", "nearest_Sn_when_it_is_on_its_lattice_site": "3 at 2.57 to 2.61 Å"}, "by_the_learned_potential_alone": {"barrier_in_all_three_directions_without_size_correction_eV": null, "energies_along_the_limiting_hop_without_size_correction_eV": [0.1, 0.32, 0.79, 1.31, 1.62, 1.67, 1.31, 0.47, 0.18], "limiting_hop_bows_by_Å": 0.5}}, "structure": {"cell": {"a": 8.974, "b": 3.758, "c": 14.084}, "sites": [["Sn", "4c", 0.0213, 0.25, 0.1682], ["Sn", "4c", 0.163, 0.25, 0.5517], ["S", "4c", 0.0199, 0.25, 0.3935], ["S", "4c", 0.1633, 0.25, 0.996], ["S", "4c", 0.2844, 0.25, 0.7122]], "relaxed_in": "r²SCAN+rVV10", "starting_structure": "a measured one from the Crystallography Open Database"}, "ground_state": {"method": "r²SCAN+rVV10", "program": "dft", "energy_above_hull_meV_per_atom": 0, "magnetic_order": "none"}, "notes_on_the_results": {"notes": ["As the potential relaxes it in this supercell, without DFT, the vacancy is lowest at S2. It is 0.06 eV higher at S3 and 0.18 eV higher at S1.", "The potential's figures are counted from its own lowest form, which it puts 0.06 eV below the one that is lowest in r²SCAN+rVV10.", "For the other forms, DFT's energy is that of a structure which the potential relaxed and DFT didn't, since DFT's forces on it were already small. The path also needs 3 other kinds of hop, with lower saddles, which this calculation left to the potential.", "The barrier isn't corrected for the strain between the defect and its periodic copies, which is often worth 0.1 eV. The potential's correction, from a cell of 320 atoms (20.6 Å), wasn't applied, since not every form and saddle could be followed into that cell. The potential's own barrier is about the same in both cells, at 1.67 and 1.64 eV.", "On the potential's vacancy and saddle, r²SCAN+rVV10 found forces of 0.11 eV/Å (rms). Relaxing them in r²SCAN+rVV10 moved atoms by up to 0.73 Å. That took 7 steps for the vacancy and 1 step for the saddle.", "Of 15 candidate hops, the potential has a finished band for 10. With no correction for the cell's size, it has the limiting hop's top at 1.67 eV. The lowest hops that this calculation left to the potential are one from S3 to S2, of 3.61 Å, with its top at 0.92 eV; one from S3 to S1, of 3.63 Å, at 1.05 eV; one from S2 to S1, of 3.70 Å, at 1.11 eV. Those with no finished band include one from S3 to S3, of 3.76 Å along b, whose roughly relaxed middle lies at 1.86 eV.", "The easiest path, which crosses the crystal along b, takes 0.81 eV, by a calculation that rests partly on structures which only the potential relaxed.", "The potential's own barrier has no value, since the vacancy's forms shift against each other by 0.23 eV between supercells of 80 and 320 atoms. Taken as they stand, its energies give 1.67 eV in this supercell.", "The remaining notes are on the crystal's structure and ground state.", "At its size, the gap in r²SCAN+rVV10 is typically 20 to 40% too narrow, by our tests, and can be under half the real one."]}, "run_times": {"this_property": ["The learned potential PET-MAD, relaxations and nudged elastic bands for a vacancy's hops, then single points of the smaller cell in PET-OMat (79 atoms, at least 10 paths, minima and saddles relaxed again with 319 atoms): 5.6 min on 16 vCPUs (AMD EPYC).", "The learned potential PET-MAD, finite-difference Hessian to precondition DFT's steps, 5 runs (79 atoms): 54 to 84 s each on 4 vCPUs (AMD EPYC), summing to 5.8 min.", "r²SCAN+rVV10 single point, 14 runs (79 atoms, 4 k-points, charged cell): 14 to 24 s each on 16 vCPUs (AMD EPYC), summing to 4.4 min.", "Together these used 3.1 vCPU-hours."]}}